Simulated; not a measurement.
{"formula": "Rb2NaFeF6", "space_group": "Fm-3m", "property": "magnetic ground state among collinear orders", "method": {"name": "r²SCAN+U (U = 2.5 eV on Fe)", "program": "dft", "known_error": "On oxides and halides with a U in our tests, it told rightly whether a magnet has a net moment or is an antiferromagnet in 158 of 184, missed measured ordered moments by 0.3 μB on average, and gave an order to 10 of 11 that really have none. Its competing phases and elements may have used one too. Put on one zero, their energies agreed within 0.13 meV per atom in nine of ten, but about one magnetic run in fifty ended in another state."}, "notes": ["The moments are spins alone, and a site's is that within a sphere whose radius is about 0.4 of its atom's shortest bond.", "In our tests on five chlorides and bromides, the gap in r²SCAN with a U was up to 1.5 eV too narrow. We have tested no fluoride, whose gap may be several eV too narrow."], "caution": "Some of these results are doubtful; see the notes after them.", "values": {"magnetic_order": "antiferromagnetic", "kind_of_order_is_decided_in_this_method": true, "net_moment_μB_per_formula_unit": 0.0, "site_moments_μB": {"Fe": [4.09, -4.09], "F": [0.09, -0.09]}, "list_of_orders": [{"order": "the ground state's order (spins opposed in 2/3 of the Fe–Fe pairs at 5.97 Å)", "energy_meV_per_magnetic_atom": -0.7}, {"order": "spins opposed in half of the Fe–Fe pairs at 5.97 Å", "energy_meV_per_magnetic_atom": -0.6}, {"order": "parallel spins", "energy_meV_per_magnetic_atom": 0}, {"order": "no moments", "energy_meV_per_magnetic_atom": 3495}]}, "structure": {"cell": {"a": 8.444}, "sites": [["Rb", "8c", 0.25, 0.25, 0.25], ["Na", "4a", 0, 0, 0], ["Fe", "4b", 0.5, 0.5, 0.5], ["F", "24e", 0.2694, 0, 0]], "relaxed_in": "r²SCAN+U (U = 2.5 eV on Fe)", "starting_structure": "a measured one from the Crystallography Open Database"}, "ground_state": {"method": "r²SCAN+U", "program": "dft", "energy_above_hull_meV_per_atom": 0}, "notes_on_the_results": {"notes": ["By their coarse meshes of k-points, the list's energies can be several meV off.", "The lowest orders that were compared lie within 1 meV per magnetic atom of each other, so in this method the crystal would order only below about 10 K, if at all, unless other pairs of spins couple more strongly.", "Spins are opposed in 2/3 of the Fe–Fe pairs at 5.97 Å and in none at 8.44 Å. The spins form alternating (100) layers, 4.2 Å apart.", "This is the lowest state found from four collinear starts. The list's distances and energies, per Fe, are from rougher runs with fewer k-points, on the structure relaxed from parallel spins. With the full k-points, and relaxed only where that promised a gain, this state lies 0.7 meV per Fe below parallel spins. Relaxing this order promised next to no gain, so its structure is the one to which the parallel start relaxed. In the list, the state at +3495 is a metal."]}}